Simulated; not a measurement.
{"formula": "HfAu", "space_group": "P4/nmm", "property": "relaxed structure and ground state", "method": {"name": "r²SCAN", "program": "ABINIT 10.8.3", "in_general": "The crystal is relaxed with density functional theory in ABINIT, a plane-wave PAW code, using r²SCAN, a meta-GGA functional, with spin. DFT starts from a learned potential's guess (PET-MAD or PET-OMat) where that lies near the starting structure, and from the starting structure too where the guess goes far. A few collinear magnetic orders are tried wherever a moment survives, and the relaxation keeps the starting symmetry unless such an order lowers it. All this is at 0 K, for perfectly ordered crystals, without zero-point energy, spin–orbit coupling, a Hubbard U or long-range dispersion forces. ABINIT's PAW files are the JTH set, which was made with PBE."}, "values": {"volume_Å3_per_atom": 19.26, "density_g_per_cm3": 16.19, "formation_energy_eV_per_atom": -0.598, "band_gap_eV": 0.0, "magnetic_order": "none"}, "structure": {"origin_choice": 2, "cell": {"a": 3.488, "c": 6.331}, "sites": [["Hf", "2c", 0.25, 0.25, 0.1487], ["Au", "2c", 0.25, 0.25, 0.6287]], "relaxed_in": "r²SCAN", "starting_structure": "a calculated one from the Materials Project", "before_relaxation": {"space_group": "P4/nmm", "origin_choice": 2, "cell": {"a": 3.484, "c": 6.321}, "sites": [["Hf", "2c", 0.25, 0.25, 0.1484], ["Au", "2c", 0.25, 0.25, 0.6286]]}}, "notes_on_the_results": {"notes": ["Relaxed HfAu: space group P4/nmm, 4 atoms in the primitive cell, 19.26 Å³ per atom, 16.19 g/cm³", "Neighbours: Hf has 6 Au (4 at 2.84, 1 at 3.04 and 1 at 3.29 Å) and 8 Hf (4 at 3.10 and 4 at 3.49 Å). Au has 6 Hf (4 at 2.84, 1 at 3.04 and 1 at 3.29 Å) and 4 Au at 2.96 Å.", "Formation energy: −0.598 eV per atom, from hcp Hf (space group P6_3/mmc) and fcc Au (space group Fm-3m).", "Magnetism: no moments. No lower state came from starting with parallel spins.", "Band gap (r²SCAN): none, so it is a metal. The density of states at the Fermi level, averaged over about 0.1 eV, is 0.46 per eV per atom."]}, "run_times": {"this_calculation": ["ABINIT, r²SCAN single point, 3 runs (4 atoms, light settings): from 51 s (64 k-points, spin-polarised) to 93 s (294 k-points, spin-polarised) on 16 vCPUs, summing to 3.2 min.", "The learned potential PET-OMat, finite-difference Hessian to precondition DFT's relaxation, 2 runs (4 atoms): 8 to 13 s each on 4 vCPUs (Intel Xeon).", "ABINIT, r²SCAN relaxation, 2 runs (4 atoms): 2.1 min (294 k-points, 3 steps) and 3.7 min (1,440 k-points, 2 steps) on 16 vCPUs (Intel Xeon).", "ABINIT, r²SCAN single point with band energies (4 atoms, 576 k-points, bands at 160 k-points): 2.2 min on 16 vCPUs (AMD EPYC).", "Together these used 3.0 vCPU-hours."]}}